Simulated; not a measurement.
{"formula": "Tl3WI2Br6", "space_group": "P-1", "property": "relaxed structure and formation energy", "method": {"name": "r²SCAN+U+rVV10 (U = 3 eV on W)", "program": "dft", "known_error": "On oxides and halides with a U in our tests, it missed measured formation enthalpies by 0.03 eV per atom and volumes by 2% on average. Its competing phases and elements may have used any of our builds. Put on one zero, their energies agreed within 0.13 meV per atom in nine of ten, but about one magnetic run in fifty ended in another state."}, "notes": ["DFT took every step of the relaxation. No distortion of lower symmetry was looked for, except any that an order of spins or orbitals brings, so the crystal may be unstable against one.", "The values with spin–orbit coupling rest on a further run, with no atom moved and the spins started along c. All the others leave it out.", "The hull is built from a list of measured and predicted phases of these elements, in the same method. Most of those were relaxed by a learned potential and then loosely by DFT, which in a few left the potential's cell as it was.", "The energies of the metals with a U, and of O₂, F₂ and Cl₂, each have a shift that is fitted to measured formation enthalpies.", "A label such as Tl1 counts that element's sites, in the structure's order.", "Our list of phases has no other structure of this formula, so none was compared.", "Its gap is called direct or indirect in the zone of the magnetic cell, which is twice as large as the crystal's primitive cell and folds its bands.", "The formation energy isn't corrected for spin–orbit coupling.", "The magnetic orders were compared without spin–orbit coupling, which is strong on W, and can change which is lowest.", "r²SCAN+U+rVV10 can choose the wrong magnetic order, or give one to a crystal that really has none.", "With a U, an order of the d orbitals can distort a crystal far more than it really does."], "caution": "Some of these results are doubtful; see the notes after them.", "structure": {"cell": {"a": 6.289, "b": 8.359, "c": 8.903, "alpha": 65.45, "beta": 87.15, "gamma": 86.79}, "sites": [["Tl", "1a", 0, 0, 0], ["Tl", "1c", 0, 0.5, 0], ["Tl", "1f", 0.5, 0, 0.5], ["W", "1g", 0, 0.5, 0.5], ["I", "2i", 0.3917, 0.178, 0.1356], ["Br", "2i", 0.1871, 0.6772, 0.6246], ["Br", "2i", 0.2509, 0.613, 0.25], ["Br", "2i", 0.2557, 0.2352, 0.649]], "relaxed_in": "r²SCAN+U+rVV10 (U = 3 eV on W)", "before_relaxation": {"source": "a calculated one from the Alexandria database", "space_group": "C2/m", "cell": {"a": 16.688, "b": 9.054, "c": 6.261, "beta": 91.47}, "sites": [["Tl", "2a", 0, 0, 0], ["Tl", "4f", 0.25, 0.25, 0.5], ["W", "2d", 0, 0.5, 0.5], ["I", "4i", 0.1961, 0, 0.1165], ["Br", "4i", 0.3801, 0, 0.735], ["Br", "8j", 0.067, 0.304, 0.7277]]}}, "values": {"formation_energy_eV_per_atom": -0.609, "energy_above_hull_meV_per_atom": 115, "band_gap_eV": 0.21, "gap_is_direct": false, "least_direct_gap_eV": 0.4, "density_g_per_cm3": 5.98, "volume_Å3_per_atom": 35.4, "magnetic_order": "antiferromagnetic", "kind_of_order_is_decided_in_this_method": true, "net_moment_μB_per_formula_unit": 0.0, "band_gap_with_spin_orbit_eV": 0.17, "dimensions_of_bonding": 3, "is_polar": false, "nearest_neighbours_Å": {"W–Br": 2.53, "Tl–I": 3.05, "Tl–Br": 3.1}, "neighbours": {"Tl1": "4 Br (2 at 3.31 and 2 at 3.42 Å) and 2 I at 3.46 Å", "Tl2": "4 Br (2 at 3.23 and 2 at 3.26 Å) and 2 I at 3.41 Å", "Tl3": "2 I at 3.05 Å and 4 Br (2 at 3.10 and 2 at 3.20 Å) [TlI₂Br₄ octahedron, angles 77 to 103°]", "W": "6 Br (2 at 2.53, 2 at 2.55 and 2 at 2.57 Å) [WBr₆ octahedron]", "I": "3 Tl (1 at 3.05, 1 at 3.41 and 1 at 3.46 Å)", "Br1, Br2 and Br3": "1 W at 2.53 to 2.57 Å and 2 Tl at 3.10 to 3.42 Å"}, "lowest_mixture_of_other_formulas": [{"formula": "Tl2WBr6", "space_group": "I4/m", "share_of_atoms": 0.75, "formation_energy_eV_per_atom": -0.8, "structure_is_from": "our own calculations"}, {"formula": "TlI3", "space_group": "Pnma", "share_of_atoms": 0.167, "formation_energy_eV_per_atom": -0.383, "structure_is_from": "the Materials Project"}, {"formula": "TlI", "space_group": "Cmcm", "share_of_atoms": 0.083, "formation_energy_eV_per_atom": -0.724, "structure_is_from": "the Materials Project"}], "energy_above_that_mixture_meV_per_atom": 115}, "notes_on_the_results": {"notes": ["The crystal's relaxation began in space group C2/m with 12 atoms in the primitive cell, and didn't keep that symmetry.", "Through their 2 I and 4 Br, Tl1 and Tl2 each share edges with 2 Tl and 2 W, and corners with 4 Tl (Tl–Br/I–Tl 112 to 122°). Through its 2 I and 4 Br, Tl3 shares corners with 8 Tl (Tl–Br/I–Tl 112 to 122°) and 4 W. Through its 6 Br, W shares edges with 4 Tl, and corners with 4 Tl.", "The formation energy is relative to hcp Tl, W's fitted energy, solid I₂ and solid Br₂.", "Occupations of the d shells' natural orbitals, out of 1 for each spin, with U = 3 eV on W: W, majority 0.99, 0.97, 0.45, 0.41, 0.31 and minority 0.38, 0.37, 0.19, 0.14 × 2.", "The electrons with a U may settle in several states, and this is the lowest that a search found in this cell. The orbitals with a U have less symmetry than the starting structure, and the atoms were free to follow.", "Spin–orbit coupling changes the gap by at most a third, and on average narrows the direct gaps by under a third of the least one, so the bands are taken not to be inverted by it.", "The gap in r²SCAN+U+rVV10 may be too narrow, but a U on Mo or W can also open a gap in a crystal that is really a metal."]}, "run_times": {"relaxation_and_ground_state": ["The learned potential PET-MAD, first guess at the structure, which DFT may not use (12 atoms): 11 s on 4 vCPUs (Intel Xeon).", "r²SCAN+U+rVV10 single point, 12 runs (12 atoms, 24 k-points, spin-polarised): 12 to 39 s each on 4 vCPUs (AMD EPYC), summing to 3.8 min.", "r²SCAN+U+rVV10 single point, 70 runs: from 6 s (12 atoms, 24 k-points, spin-polarised) to 61 s (24 atoms, 30 k-points, spin-polarised, light settings) on 16 vCPUs, summing to 15 min.", "r²SCAN+U+rVV10 search for the lowest filling of the orbitals, 6 runs (spin-polarised, light settings): from 68 s (24 atoms, 4 k-points) to 5.9 min (12 atoms, 9 k-points) on 4 vCPUs (AMD EPYC), summing to 18 min.", "r²SCAN+U+rVV10 relaxation, 19 runs (spin-polarised): from 18 s (12 atoms, 36 k-points, 2 steps) to 6.1 min (48 atoms, 18 k-points, 11 steps) on 16 vCPUs, summing to 36 min.", "r²SCAN+U+rVV10 single point with band energies, 4 runs (24 atoms, spin-polarised): from 17 s (18 k-points, bands at 14 k-points) to 75 s (144 k-points, bands at 105 k-points) on 16 vCPUs (AMD EPYC), summing to 3.3 min.", "r²SCAN+U+rVV10+SOC single point with band energies, 2 runs (24 atoms, 18 k-points): 71 s (with a search for the band edges over many further k-points) and 2.1 min (bands at 14 k-points) on 16 vCPUs.", "Together these used 17 vCPU-hours."]}}